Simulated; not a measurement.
{"formula": "Li12UN6", "space_group": "R-3", "property": "electric field gradients and quadrupole couplings", "method": {"name": "r²SCAN", "program": "dft", "known_error": "In our tests on 74 crystals, 83 quadrupole couplings of various elements lay typically 10% from the measured ones, and within 25% four times in five, though small ones can be far off."}, "notes": ["The gradients are for atoms at rest. Vzz is the tensor's principal value of largest size. A coupling is the size of eQVzz/h, for the isotope's tabulated quadrupole moment Q (Stone, IAEA, INDC(NDS)-0833, 2021). A site's number counts its element's sites in the structure's order. The gradients are calculated with harder PAW data than usual, which can change the gradients at elements other than U by about a tenth.", "Spin–orbit coupling is left out, which can move the gradients at and beside U. In our tests it moved some heavy elements' by next to nothing, and Bi's in Bi₂Se₃ by over half.", "The remaining notes are on the crystal's structure and ground state.", "In our tests against measurement, r²SCAN bound U₂N₃ too strongly, by 0.12 to 0.15 eV per atom, though it had UN's formation energy right.", "The gap in r²SCAN is typically 20 to 30% too narrow, by our tests.", "With spin–orbit coupling a gap in r²SCAN is usually too narrow, so it needn't be nearer the real one than the gap without."], "structure": {"cell": {"a": 11.184, "c": 5.555}, "sites": [["Li", "18f", 0.0344, 0.1781, 0.3926], ["Li", "18f", 0.0437, 0.5786, 0.6564], ["U", "3a", 0, 0, 0], ["N", "18f", 0.033, 0.1765, 0.7673]], "relaxed_in": "r²SCAN", "starting_structure": "a guess, made by putting other elements into another crystal's structure, and relaxing or resizing it with learned potentials"}, "values": {"sites": {"Li1": {"Vzz_1e21_V_per_m2": 0.32, "asymmetry": 0.24, "isotope": "7Li", "quadrupole_coupling_size_MHz": 0.311, "highest_NQR_line_MHz": 0.157}, "Li2": {"Vzz_1e21_V_per_m2": 0.41, "asymmetry": 0.64, "isotope": "7Li", "quadrupole_coupling_size_MHz": 0.392, "highest_NQR_line_MHz": 0.209}, "U": {"Vzz_1e21_V_per_m2": -3.47, "asymmetry": 0.0, "Vzz_axis": "along c"}, "N": {"Vzz_1e21_V_per_m2": 1.28, "asymmetry": 0.29, "isotope": "14N", "quadrupole_coupling_size_MHz": 0.634, "highest_NQR_line_MHz": 0.521}}}, "ground_state": {"method": "r²SCAN", "program": "dft", "energy_above_hull_meV_per_atom": 0, "magnetic_order": "none"}, "run_times": {"this_property": ["r²SCAN single point with electric field gradients (19 atoms, 224 k-points, 800 eV cutoff): 17 s on 16 vCPUs (Intel Xeon)."]}}